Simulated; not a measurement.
{"fragment": "Ti(N(CH3)2)2Cl2", "formula": "TiC4H12N2Cl2", "covered_by": "I*, 7 in the cell, or 5.1 a nm²", "face": "C54-TiSi₂(111)", "about": "Part of a network of reactions for the thermal atomic layer deposition of TiSi2 on itself. The slab was cut from the crystal at rev-vdW-DF2's lattice (a = 4.805, b = 8.267, c = 8.541 Å), and is 6.9 Å thick, with its lowest 42% of atoms held and Si outermost. In rev-vdW-DF2 it had the lowest surface energy of 26 endings of 9 low-index faces that aren't polar, each in its smallest cell, at chemical potentials midway between those of the film's equilibria with its two neighbouring solids. In rev-vdW-DF2's tests of this slab with Cl, CO and an adatom, a finer k-mesh than the energies' moved an energy of adsorption by up to 0.01 eV (1.1%), a wider cell (where the site was the same) by 0.006 eV (0.5%), and more held layers by 0.04 eV (3.5%), where the percentages are of those energies' mean size. The film is taken to be this form of the crystal, though it may grow in another, or be amorphous.", "method": "Plane-wave PAW DFT in our DFT code. rev-vdW-DF2 made the structures and vibrations, from starts that learned potentials proposed, and r²SCAN+rVV10, optB88-vdW and RPBE are single points on those structures. optB88-vdW is close kin to rev-vdW-DF2, so their agreement shows little. RPBE has no dispersion, so it binds large fragments too weakly, to the slab and to each other. A star marks what is adsorbed. Energies are electronic, with no zero-point energy unless they say so. PET-MAD ran with D3 dispersion. The slab is Ti24Si48, with its lowest 30 atoms held, in a cell of 1.36 nm² by 27.5 Å, with a dipole correction. Its k-mesh is 2×2 shifted for structures and 3×3 for energies, which are extrapolated from a Gaussian smearing of 0.2 eV. Each energy had a search for lower electronic states. rev-vdW-DF2's also tested for a magnet, and the other methods have spin only where it found one. In a bond or a structure the slab's atoms are marked (s) and the layer's (l), and z is from the slab's highest atom under the layer alone. Atoms count as bonded within 1.22 times the sum of their covalent radii plus 0.1 Å, and hollows of different stacking aren't told apart. Wavenumbers are with the slab held still, so by the reduced mass the stretch of a bond to one of its atoms is too low, by up to about half where that atom is much the lighter. The layer is held still too, so the stretch of a heavy atom's bond to one of its light atoms can be several times too low. The layer's copies are spectators, and whatever the equation names is added to them. Every structure has that same count, which stay whole on the slab but are arranged anew, and its energy is taken against the layer alone, as its own search arranged it, which needn't be the lowest way. What is added can squeeze the spectators into the rest of a small cell, which can cost more than on a wide face at this coverage. Only a metal atom that is added, bare or in a complex, may bond to spectators, and not if one of its ligands is their like. Any other bond to one counts as another species, and so as another step. Whether such a layer would form, or last at a process's temperature, isn't tested here.", "the_layer_alone_in_rev-vdW-DF2": {"copies_by_their_bonds": {"I to 1 Si and 1 Ti": 6, "I to 1 Si": 1}}, "known_errors": ["Against 9 binding energies of H, O and small molecules on Ru, Rh and Ir, derived from measurements, the mean absolute error was 0.33 eV (29% of the mean size) in rev-vdW-DF2, 0.49 (43%) in r²SCAN+rVV10, 0.33 (29%) in optB88-vdW and 0.29 (25%) in RPBE. In rev-vdW-DF2, all of them were too strong. RPBE's error is mostly that of NH₃ and two alkanes, which it binds too weakly or not at all. In rev-vdW-DF2, 7 differences between them of over 0.2 eV (0.61 on average) were 25% off, and 100% had the right sign. So rev-vdW-DF2 missed our pass mark (0.2 eV and 25%, with differences under 50% off and 85% right in sign). Trends between faces are barely tested. No measured case had a halogen, a precursor or a large ligand, or was on Mo or a compound.", "In all 26 whole reactions that were checked against tabulated enthalpies (of metal halides, carbonyls and RuO₄), all four methods put the way from the gaseous precursor to the film too far uphill, by a mean 1.6 to 1.9 eV a molecule (47% to 57% of the mean size). Their spread doesn't show this error, and how it's shared among the steps is unknown.", "That check is of clean faces. Among spectators only two values were checked, water's binding among O on Ru and CO's barrier to burning among O on Rh (with 0.44 of a layer, against the measured 0.5), and the mean absolute error was 0.18 eV (20% of the mean size) in rev-vdW-DF2, 0.33 (37%) in r²SCAN+rVV10, 0.18 (21%) in optB88-vdW and 0.27 (30%) in RPBE. These are too few for a pass.", "A lower arrangement may exist. A fragment that is no step's reactant has seldom had such a start.", "Of 161 random states and tops on covered faces, a search twice as long from another seed found one lower by over 0.1 eV for 29 (18%), by 1.12 eV at most, and only a higher one for 25. It found one for 1 of the 2 that had none.", "In 14 random cases with no spin in the narrower cells, VASP's r²SCAN+rVV10 gave the saddles' heights over their two ends within 0.008 eV of this program's on average (1.0% of their mean size), and 0.04 eV at worst."], "search": "The learned potential PET-MAD relaxed 112 starts, and then 96 changes to the lowest. The starts brought the free molecule down onto the layer or into a hole in it, or took its poses from the clean face, so a lower form may lie behind a barrier. Some were set aside, as two spectators came within bonding distance (14 starts); one of the slab's atoms left its site (4 starts); a spectator rose out of contact with the slab (1 start). Another learned potential relaxed the lowest again. DFT relaxed 5 of the proposed structures.", "reaction": "Ti(N(CH3)2)2Cl2(g) → Ti(N(CH3)2)2Cl2*", "its_energy_eV": {"covered": {"rev-vdW-DF2": -0.62, "r²SCAN+rVV10": -0.67, "optB88-vdW": -0.85, "RPBE": 0.78, "range": "1.63 eV, 223% of their mean size (0.23 eV without RPBE)", "signs": "differ, but only by RPBE's"}, "clean": {"rev-vdW-DF2": -1.73, "r²SCAN+rVV10": -1.84, "optB88-vdW": -1.83, "RPBE": 0.17}}, "rise_from_the_clean_face_eV": {"rev-vdW-DF2": 1.11, "r²SCAN+rVV10": 1.17, "optB88-vdW": 0.98, "RPBE": 0.61, "range": "0.56 eV, 58% of their mean size (0.19 eV without RPBE)", "signs": "agree"}, "in_rev-vdW-DF2": {"bonded": "no bond to the slab", "bonded_on_the_clean_face": "Ti to 2 Si and 1 Ti; N to 1 Si (×2)", "bonds_to_the_slab_Å": "none, and the nearest contact is 3.13 Å", "own_bonds_Å": {"Ti1–N6": 1.87, "C2–N6": 1.46, "N6–C7": 1.45, "Ti1–N15": 1.88, "C11–N15": 1.46, "N15–C16": 1.45, "Ti1–Cl20": 2.28, "Ti1–Cl21": 2.24}, "bader_charge_e": -0.05, "bader_charges_e": {"Ti1": 1.92, "C2": 0.31, "N6": -1.11, "C7": 0.34, "C11": 0.32, "N15": -1.09, "C16": 0.35, "Cl20": -0.64, "Cl21": -0.6}, "work_function_eV": {"the_layer_alone": 4.95, "with_it": 4.74}, "wavenumbers_cm-1": "17 20 33 35 49 62 64 88 96 106 111 120 122 146 184 200 206 228 231 293 301 310 327 388 444 578 592 936 942 1039 1039 1047 1052 1098 1099 1135 1147 1242 1243 1384 1387 1403 1407 1412 1412 1428 1429 1431 1436 1450 1454 2871 2874 2878 2879 2918 2920 2925 2930 2967 2979 3023 3033", "to_the_nearest_spectators_Å": ["H3–I(l) 2.95", "H4–I(l) 3.40", "H5–I(l) 3.74"], "structure_Å": "Ti1 0.00 0.00 4.31; C2 1.57 1.97 3.00; H3 1.73 1.04 2.43; H4 1.15 2.73 2.31; H5 2.55 2.33 3.35; N6 0.67 1.74 4.12; C7 0.40 2.93 4.91; H8 -0.28 2.69 5.74; H9 1.34 3.34 5.32; H10 -0.06 3.71 4.28; C11 1.15 -2.43 5.09; H12 1.78 -3.06 4.43; H13 1.32 -2.73 6.14; H14 0.10 -2.64 4.85; N15 1.46 -1.02 4.90; C16 2.83 -0.68 5.23; H17 3.02 0.39 5.03; H18 3.54 -1.27 4.63; H19 3.04 -0.88 6.29; Cl20 -0.76 -0.94 2.38; Cl21 -1.60 -0.04 5.87; I(l) 2.98 -1.44 1.45; I(l) 1.25 6.05 1.61; I(l) 5.76 2.31 1.42"}, "notes": ["Ti(N(CH3)2)2Cl2* is bound differently on the clean face (Ti to 2 Si and 1 Ti; N to 1 Si (×2)), so the two faces' values are of unlike states."], "run_times": ["a search for a fragment's layers with the learned potential PET-MAD (90 atoms): 1,979 s on 16 vCPUs (AMD EPYC).", "anneals by molecular dynamics, and relaxations with a learned potential, and not DFT (79 atoms): 85 s on one shared H100.", "relaxations with a learned potential, and not DFT, 2 runs (79 to 100 atoms): 1 to 3 s each on one shared H100.", "rev-vdW-DF2 relaxation of a slab in our DFT code, 10 runs (79 to 100 atoms): 54 to 527 s each on 16 vCPUs (AMD EPYC, Intel Xeon).", "rev-vdW-DF2 single point on a slab in our DFT code, with a search for lower electronic states, 4 runs (79 to 100 atoms): 38 to 502 s each on 16 vCPUs (AMD EPYC, Intel Xeon).", "a search for a fragment's poses with the learned potential PET-MAD (93 atoms): 564 s on 16 vCPUs (AMD EPYC).", "a search for a fragment's poses among spectators with the learned potential PET-MAD (100 atoms): 552 s on 16 vCPUs (AMD EPYC).", "r²SCAN+rVV10 single point on a slab in our DFT code, with a search for lower electronic states, 2 runs (79 to 100 atoms): 157 to 226 s each on 16 vCPUs (AMD EPYC).", "optB88-vdW single point on a slab in our DFT code, with a search for lower electronic states, 2 runs (79 to 100 atoms): 47 to 114 s each on 16 vCPUs (AMD EPYC, Intel Xeon).", "RPBE single point on a slab in our DFT code, with a search for lower electronic states, 2 runs (79 to 100 atoms): 45 to 82 s each on 16 vCPUs (AMD EPYC, Intel Xeon).", "rev-vdW-DF2 force constants of an adsorbate by finite differences in our DFT code, 4 runs (100 atoms): 752 to 1,748 s each on 16 vCPUs (AMD EPYC, Intel Xeon)."]}